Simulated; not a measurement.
{"series": "Reduction of Ni(III) with only water's ligands, at a net charge of q, to Ni(II), with no proton", "what_changes": "the net charge q, by protons", "about": "These values are gathered from the members' own records, and the series may have further members that aren't given here. A pair of members is compared in the methods that have both. The methods disagree on it if two put it in opposite orders, each by more than any stated margin, and it's otherwise too close to tell if one is within that margin. Signs are counted likewise. A percentage is null where the mean size is within the margin. Agreement between methods doesn't show that they're right.", "quantities": [{"quantity": "standard potential against the hydrogen electrode, in V, with 12 outer waters", "methods_and_checks": ["Single points in def2-TZVPD and SMD water, with any CCSD(T) in a local approximation (DLPNO) and near its basis limit, on B3LYP-D4's structures and vibrations of the lowest forms that a learned potential proposed, at 25 °C. Any CCSD(T) has ωB97M-V's outer waters. All methods share their arrangements, which scatter by about 6 kJ/mol a solute, so small differences between members may be chance. Against 76 potentials that were measured, or follow from measured constants, ωB97M-V's values with 12 outer waters were 0.20 V off on average (34% of their mean size), with a mean error of +0.12. The other methods' average misses were: PBE0-D3(BJ) 0.19, r²SCAN-D4 0.31, CCSD(T) 0.08 (on 12). Between like-charged cases that differ only in the ion or the ligand, the 104 changes were off by 35% of their measured mean size, and 96% of the 83 of 0.2 V or more had the right sign. Within one oxidation state, the 46 changes were off by 14% of their measured mean size, and 100% of the 35 of 0.2 V or more had the right sign. The check of ωB97M-V, whose marks were 0.3 V, 50% and 85%, was passed."], "members": [{"member": "q = +3", "note": "[Ni(H₂O)₆]³⁺ + e⁻ ⇌ [Ni(H₂O)₆]²⁺.", "ωB97M-V": 2.82, "PBE0-D3(BJ)": 2.73, "r²SCAN-D4": 1.96}, {"member": "q = +2", "note": "[Ni(OH)(H₂O)₅]²⁺ + e⁻ ⇌ [Ni(OH)(H₂O)₅]⁺. For a cluster of [Ni(OH)(H₂O)₅]²⁺: Its OH has a spin population of 1.0 in ωB97M-V, and so is largely a radical. The centre's oxidation state is only formal. Its record lists a doubt.", "ωB97M-V": 2.23, "PBE0-D3(BJ)": 2.25, "r²SCAN-D4": 1.93}, {"member": "q = +1", "note": "[Ni(OH)₂(H₂O)₄]⁺ + e⁻ ⇌ [Ni(OH)₂(H₂O)₄].", "ωB97M-V": 1.86, "PBE0-D3(BJ)": 1.89, "r²SCAN-D4": 1.2}, {"member": "q = 0", "note": "[Ni(OH)₃(H₂O)₃] + e⁻ ⇌ [Ni(OH)₃(H₂O)₃]⁻.", "ωB97M-V": 1.47, "PBE0-D3(BJ)": 1.47, "r²SCAN-D4": 0.83}], "agreement": {"margin": 0.05, "all methods": {"on_each_member's_sign": {"agree": 4, "disagree": 0}, "on_each_pair's_order": {"agree": 5, "disagree": 0, "too_close_to_tell": 1}}, "PBE0-D3(BJ) against ωB97M-V": {"on_each_member's_sign": {"agree": 4, "disagree": 0}, "on_each_pair's_order": {"agree": 6, "disagree": 0}, "mean_difference": -0.01, "mean_absolute_difference_as_percent_of_the_mean_size": 1.7, "mean_absolute_difference_in_changes_between_members_as_percent_of_their_mean_size": 8.6}, "r²SCAN-D4 against ωB97M-V": {"on_each_member's_sign": {"agree": 4, "disagree": 0}, "on_each_pair's_order": {"agree": 5, "disagree": 0, "too_close_to_tell": 1}, "mean_difference": -0.615, "mean_absolute_difference_as_percent_of_the_mean_size": 29.4, "mean_absolute_difference_in_changes_between_members_as_percent_of_their_mean_size": 38.5}}}, {"quantity": "standard potential against the hydrogen electrode, in V, with no outer waters", "methods_and_checks": ["Single points in def2-TZVPD and SMD water, with any CCSD(T) in a local approximation (DLPNO) and near its basis limit, on B3LYP-D4's structures and vibrations of the lowest forms that a learned potential proposed, at 25 °C. Each species' form was chosen by ωB97M-V, allowing for outer waters, and so needn't be its lowest without them, or in another method. Against 76 potentials that were measured, or follow from measured constants, ωB97M-V's values with no outer waters were 0.47 V off on average (83% of their mean size), with a mean error of +0.43. The other methods' average misses were: PBE0-D3(BJ) 0.36, r²SCAN-D4 0.27, LC-ωPBE-D3(BJ) 0.44, CCSD(T) 0.29 (on 12). Between like-charged cases that differ only in the ion or the ligand, the 104 changes were off by 29% of their measured mean size, and 99% of the 83 of 0.2 V or more had the right sign. Within one oxidation state, the 46 changes were off by 18% of their measured mean size, and 100% of the 35 of 0.2 V or more had the right sign. The check of ωB97M-V, whose marks were 0.3 V, 50% and 85%, was missed."], "members": [{"member": "q = +3", "note": "[Ni(H₂O)₆]³⁺ + e⁻ ⇌ [Ni(H₂O)₆]²⁺.", "ωB97M-V": 3.98, "PBE0-D3(BJ)": 3.73, "r²SCAN-D4": 3.06, "LC-ωPBE-D3(BJ)": 3.73}, {"member": "q = +2", "note": "[Ni(OH)(H₂O)₅]²⁺ + e⁻ ⇌ [Ni(OH)(H₂O)₅]⁺. For [Ni(OH)(H₂O)₅]²⁺: Its OH has a spin population of 1.0 in ωB97M-V, and so is largely a radical. The centre's oxidation state is only formal. Its record lists a doubt.", "ωB97M-V": 2.35, "PBE0-D3(BJ)": 2.09, "r²SCAN-D4": 1.77, "LC-ωPBE-D3(BJ)": 2.16}, {"member": "q = +1", "note": "[Ni(OH)₂(H₂O)₄]⁺ + e⁻ ⇌ [Ni(OH)₂(H₂O)₄].", "ωB97M-V": 1.62, "PBE0-D3(BJ)": 1.36, "r²SCAN-D4": 0.75, "LC-ωPBE-D3(BJ)": 1.37}, {"member": "q = 0", "note": "[Ni(OH)₃(H₂O)₃] + e⁻ ⇌ [Ni(OH)₃(H₂O)₃]⁻.", "ωB97M-V": 0.93, "PBE0-D3(BJ)": 0.72, "r²SCAN-D4": 0.14, "LC-ωPBE-D3(BJ)": 0.69}], "agreement": {"margin": 0.05, "all methods": {"on_each_member's_sign": {"agree": 4, "disagree": 0}, "on_each_pair's_order": {"agree": 6, "disagree": 0}}, "PBE0-D3(BJ) against ωB97M-V": {"on_each_member's_sign": {"agree": 4, "disagree": 0}, "on_each_pair's_order": {"agree": 6, "disagree": 0}, "mean_difference": -0.245, "mean_absolute_difference_as_percent_of_the_mean_size": 11.0, "mean_absolute_difference_in_changes_between_members_as_percent_of_their_mean_size": 1.6}, "r²SCAN-D4 against ωB97M-V": {"on_each_member's_sign": {"agree": 4, "disagree": 0}, "on_each_pair's_order": {"agree": 6, "disagree": 0}, "mean_difference": -0.79, "mean_absolute_difference_as_percent_of_the_mean_size": 35.6, "mean_absolute_difference_in_changes_between_members_as_percent_of_their_mean_size": 11.1}, "LC-ωPBE-D3(BJ) against ωB97M-V": {"on_each_member's_sign": {"agree": 4, "disagree": 0}, "on_each_pair's_order": {"agree": 6, "disagree": 0}, "mean_difference": -0.233, "mean_absolute_difference_as_percent_of_the_mean_size": 10.5, "mean_absolute_difference_in_changes_between_members_as_percent_of_their_mean_size": 1.9}}}]}